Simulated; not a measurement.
{"formula": "Hf2ON2", "space_group": "P1", "property": "band gap under pressure", "method": {"name": "r²SCAN, from cells of slightly less and more volume with the shape and atoms relaxed, at 0 K", "program": "dft", "known_error": "In our tests of r²SCAN on nine mostly stiff crystals without moments, the gap's dE/d ln V was on average 1.0 eV from the measured one and its dE/dP 7 meV per GPa, though a soft crystal's error per GPa can be many times that."}, "notes": ["The slopes leave out spin–orbit coupling, which can change them.", "The remaining notes are on the crystal's structure and ground state.", "The gap in r²SCAN is typically 20 to 30% too narrow, by our tests."], "caution": "Some of these results are doubtful; see the notes after them.", "values": {"gap_slope_with_pressure_meV_per_GPa": -5.6, "gap_slope_with_log_volume_eV": 1.26, "least_direct_gap_slope_with_log_volume_eV": 0.84, "hydrostatic_bulk_modulus_GPa": 225}, "structure": {"cell": {"a": 8.685, "b": 8.699, "c": 8.708, "alpha": 109.26, "beta": 109.55, "gamma": 109.38}, "sites": [["Hf", "1a", 0, 0, 0], ["Hf", "1a", 0.0005, 0.4914, 0.5006], ["Hf", "1a", 0.033, 0.7425, 0.2722], ["Hf", "1a", 0.2121, 0.4555, 0.2378], ["Hf", "1a", 0.2409, 0.28, 0.5173], ["Hf", "1a", 0.2476, 0.7727, 0.0282], ["Hf", "1a", 0.2792, 0.0222, 0.7332], ["Hf", "1a", 0.4701, 0.24, 0.215], ["Hf", "1a", 0.4953, 0.4992, 0.9863], ["Hf", "1a", 0.5015, 0.9807, 0.4815], ["Hf", "1a", 0.5288, 0.7482, 0.7749], ["Hf", "1a", 0.7139, 0.9552, 0.2392], ["Hf", "1a", 0.7484, 0.1984, 0.9531], ["Hf", "1a", 0.7577, 0.71, 0.4509], ["Hf", "1a", 0.7918, 0.5296, 0.7413], ["Hf", "1a", 0.9724, 0.239, 0.7038], ["O", "1a", 0.2279, 0.9829, 0.9405], ["O", "1a", 0.2582, 0.0243, 0.4735], ["O", "1a", 0.458, 0.4986, 0.2178], ["O", "1a", 0.5393, 0.4817, 0.7556], ["O", "1a", 0.5496, 0.2674, 0.0106], ["O", "1a", 0.7172, 0.267, 0.7254], ["O", "1a", 0.757, 0.7613, 0.7171], ["O", "1a", 0.948, 0.4577, 0.2131], ["N", "1a", 0.0064, 0.2331, 0.9562], ["N", "1a", 0.0364, 0.7678, 0.5366], ["N", "1a", 0.041, 0.5215, 0.761], ["N", "1a", 0.2316, 0.2512, 0.7604], ["N", "1a", 0.2412, 0.2148, 0.2609], ["N", "1a", 0.2726, 0.5365, 0.5215], ["N", "1a", 0.2728, 0.7173, 0.2535], ["N", "1a", 0.4487, 0.7128, 0.9706], ["N", "1a", 0.4888, 0.9537, 0.7193], ["N", "1a", 0.5077, 0.0345, 0.2602], ["N", "1a", 0.7235, 0.4512, 0.4568], ["N", "1a", 0.738, 0.9563, 0.5068], ["N", "1a", 0.7666, 0.7216, 0.213], ["N", "1a", 0.7727, 0.004, 0.0336], ["N", "1a", 0.9649, 0.2179, 0.4389], ["N", "1a", 0.9876, 0.7561, 0.0223]], "relaxed_in": "r²SCAN", "starting_structure": "a calculated one from the Materials Project"}, "ground_state": {"method": "r²SCAN", "program": "dft", "energy_above_hull_meV_per_atom": 2, "band_gap_eV": 2.42, "band_gap_with_spin_orbit_eV": 2.41, "magnetic_order": "none"}, "notes_on_the_results": {"notes": ["With 2% less and more volume (steps of 0.02 in ln V), and the shape and atoms relaxed, the pressure changes by +4.70 and −4.31 GPa, which is a bulk modulus of 225 GPa. Each 1% of volume changes a by 0.33%, b by 0.33% and c by 0.34%, and the angles too.", "The r²SCAN gap changes by −26 meV when squeezed and by +25 meV when stretched, so dE/d ln V is 1.26 eV and dE/dP is −5.6 meV per GPa.", "The least direct gap changes by −17 meV when squeezed and by +16 meV when stretched, so its dE/d ln V is 0.84 eV and its dE/dP is −3.7 meV per GPa.", "A slope of under 1 eV in the volume is within the method's error, so even its sign is unsure."]}, "run_times": {"this_property": ["r²SCAN relaxation in a fixed cell, 9 runs (40 atoms, 96 k-points): from 2.3 min (3 steps) to 7.6 min (5 steps) on 16 vCPUs (Intel Xeon), summing to 51 min.", "r²SCAN single point with band energies, 3 runs (40 atoms, 3×3×3 k-mesh, bands at 54 k-points): 94 s to 2.0 min each on 16 vCPUs (Intel Xeon), summing to 5.4 min.", "Together these used 15 vCPU-hours."]}}